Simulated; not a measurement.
{"material": "amorphous AlBO₃ on InGaAs₂", "family": "amorphous insulators on silicon, germanium and other cubic channels", "design": {"channel": "InGaAs2", "host": "Al", "guest": "B", "share": 0.5, "nitrogen": 0}, "what": "band alignment of amorphous AlBO₃ and InGaAs₂(001), as the mean of 10 stacks", "method": "A stack is periodic, with two abrupt interfaces on InGaAs₂(001), and has no native oxide, interlayer, hydrogen or fixed charge. Both of the channel's faces end in Ga and In. The insulator has just enough extra anions to take the electrons of the faces' cut bonds. The channel is an unstrained, ordered cell of eight atoms, and not a random alloy. The insulator was melted and quenched between the faces by the learned potential PET-MAD, with every mass set to 25 u, under restraints that keep the channel whole, its back bonds free of anions, the anions apart and the film unpolarised. Then r²SCAN relaxed it for up to about eight steps at one k-point, with the channel's inner planes held, and lined up the two sides by the potentials at their atoms. The insulator's edges are medians over 6 cells of the glass alone, which PET-MAD quenched and r²SCAN relaxed. They are from PBE0 with 1/ε∞ of exact exchange, in one snapshot of PET-MAD's zero-point and 300 K vibrations. The channel's edges are HSE06's at r²SCAN's lattice, with the valence edge raised as spin–orbit coupling raises r²SCAN's. The code is our DFT code, but for the channel's lattice and spin–orbit shift and the glass's ε∞, which are VASP's. The optical permittivity is from r²SCAN in VASP.", "check_against_measurements": {"summary": "This method failed its check, against internal photoemission from one group on 12 channels and photoemission from seven groups on silicon. Between channels, a change in the insulator's conduction edge over the channel's valence edge was 0.68 eV off (root mean square), where 0.5 was allowed and predicting no change gives 0.70. A change of insulator was 0.69 eV off for electrons, against 0.64, and 0.87 for holes, against 0.92. Without silica, both were about twice as far off as predicting no change. Against internal photoemission, the conduction edges of insulators other than silica lay 0.5 eV too low on silicon, on average, and 0.5 eV too high on germanium. Barriers for holes were 0.7 eV too high on average, and Al₂O₃'s and HfO₂'s on silicon 0.9 to 2.3 eV too high. Nine of the alloy channels weren't compared, SiGe among them. The channel's gap, which the barrier for electrons subtracts, is unchecked, as are the density, the permittivity and the bonds.", "properties": {}}, "caveats": ["The potential feels no long-range field, and it sets where the ions near the interface end up, and so the interface's dipole. Melting eight pairs again in r²SCAN moved their mean barriers by up to 0.7 eV, and the standard errors leave that out.", "A stack has a gap if r²SCAN gives it over 0.3 eV at its one k-point. The others are averaged in, and the mean is unsound if they are the majority.", "By our own rule, a cell is partly crystallised if its cations' strongest Bragg peak is over half a perfect crystal's. Glassy ones have 0.15 to 0.4 of it, and some lie between.", "The hybrid's gaps of these glasses can miss those of real films by about 2 eV either way. Silica's is 9.9 eV against a measured 8.9 (Afanas'ev and Stesmans, 2000)."], "against_photoemission": "This very pair wasn't compared. In the check's Al₂O₃ on InGaAs₂, the insulator's conduction edge over the channel's valence edge is 0.27 eV below one group's measured value, and the barrier for holes is 1.33 eV above what follows from that group's gap of the insulator. This design may miss by another amount.", "percent_of_stacks_with_a_gap": 100.0, "channel_gap_ev": 0.52, "values": {"electron_barrier_ev": 4.162, "hole_barrier_ev": 3.797, "insulator_gap_ev": 8.479, "density_g_cm3": 2.265, "optical_permittivity": 2.307}, "standard_errors_of_sampling": {"electron_barrier_ev": 0.249, "hole_barrier_ev": 0.248, "insulator_gap_ev": 0.072, "density_g_cm3": 0.03, "optical_permittivity": 0.025}, "standard_deviation_between_stacks_ev": 0.766, "with_the_glass_edges_from": {"r2scan": {"electron_barrier_ev": 3.112, "hole_barrier_ev": 1.493}, "hse06": {"electron_barrier_ev": 3.374, "hole_barrier_ev": 2.354}, "dielectric_dependent_pbe0_at_rest": {"electron_barrier_ev": 4.3, "hole_barrier_ev": 3.988}}, "partly_crystallised_but_counted_with_the_rest": {"stacks": "0 of 10", "cells_of_the_glass": "0 of 6"}, "definitions": "The barrier for holes is the channel's valence edge less the insulator's, and that for electrons is the insulator's conduction edge less the channel's. By our own rule, the glass's valence edge passes over one filled level for every 20 anions, which in oxides usually puts it 0.2 to 0.7 eV under the highest, and with nitrogen can put it further. Its conduction edge passes over up to as many empty levels that are spread over fewer than ten atoms.", "run_times": ["r²SCAN and HSE06 on the channel's crystal in our DFT code (8 atoms): 279 s on 16 vCPUs (AMD EPYC).", "melt, quench and vibrations of the glass with PET-MAD, 6 runs (130 atoms): 977 to 2,703 s each on 4 vCPUs (AMD EPYC, Intel Xeon).", "r²SCAN relaxation of the glass in our DFT code, 6 runs (130 atoms): 220 to 573 s each on 16 vCPUs (AMD EPYC, Intel Xeon).", "levels of the glass in our DFT code, once with HSE06 and twice with dielectric-dependent PBE0, 6 runs (130 atoms): 246 to 554 s each on 16 vCPUs (AMD EPYC, Intel Xeon).", "melt and quench of the insulator on the channel with PET-MAD, 10 runs (275 atoms): 902 to 1,653 s each on 16 vCPUs (AMD EPYC, Intel Xeon).", "r²SCAN relaxation of the stack in our DFT code, 10 runs (275 atoms): 171 to 714 s each on 16 vCPUs (AMD EPYC, Intel Xeon)."]}